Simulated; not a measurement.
{"formula": "TiAlSi", "space_group": "Cmcm", "property": "optical response and colour of a metal", "method": {"name": "r²SCAN", "program": "dft", "known_error": "In our tests on 21 metals, its reflectance near 633 nm missed the measured one by 4 percentage points in the median, but by 19 to 28 in copper, TiN and AuAl₂, and in an earlier test by 38 in VN."}, "notes": ["The spectrum is that of independent particles, without local fields or spin–orbit coupling. The free electrons' damping isn't calculated, but taken as 0.1 eV. The transitions between bands are smeared by 0.1 eV, and their lifetimes, which would smooth peaks and dips, are left out.", "A reflectance is a flat surface's at normal incidence, and the colour is that of its mirror reflection in daylight. They and ε are means over polarisations. The film is free-standing and has that mean ε, and the sunlight is AM1.5G. The sphere is far smaller than the wavelength, and a value for a range is a mean over photon energy.", "The lowest plasmon is taken as the first energy at which ε₁ rises through zero with an ε₂ under 2, or under 5 if that zero is sharp. The strongest peak of energy loss can lie far higher. Over 8 eV ε₁ often grazes zero, so the plasmon can be many eV wide, and another zero could have counted. Its energy hasn't been tested against measurement."], "values": {"unscreened_plasma_energy_of_free_electrons_eV": 4.45, "least_unscreened_plasma_energy_over_polarisations_eV": 3.3, "polarisation_of_plasmon_and_onset": "along c", "lowest_plasmon_eV": 18.08, "interband_onset_eV": null, "reflectance_percent": {"450 nm": 51, "550 nm": 51, "633 nm": 50, "650 nm": 50}, "permittivity_at_633_nm": {"ε1": 8.3, "ε2": 21}, "interband_ε2": {"0.5 eV": 36, "0.75 eV": 23, "1 eV": 23, "1.25 eV": 25, "1.5 eV": 23, "2 eV": 21, "3 eV": 17, "5 eV": 18}, "colour_CIELAB": {"L*": 76, "a*": 0, "b*": 0, "C*": 1}, "sunlight_absorbed_by_an_opaque_piece_percent": 45, "daylight_through_a_10_nm_film_percent": 20, "width_of_hyperbolic_range_eV": 0.0, "absorption_of_a_small_sphere_in_water_um2_per_um3": {"400 to 700 nm": 12, "700 to 1350 nm": 4.9}, "mean_interband_ε2_from_800_to_2500_nm": 25}, "structure": {"cell": {"a": 3.724, "b": 13.15, "c": 3.644}, "sites": [["Ti", "4c", 0, 0.0874, 0.25], ["Al", "4c", 0, 0.7499, 0.25], ["Si", "4c", 0, 0.4312, 0.25]], "relaxed_in": "r²SCAN", "starting_structure": "a calculated one from the Alexandria database"}, "ground_state": {"method": "r²SCAN", "program": "dft", "energy_above_hull_meV_per_atom": 55, "magnetic_order": "none"}, "notes_on_the_results": {"notes": ["The free electrons' plasma energy is 4.45 eV (4.4 along a, 3.3 along b and 5.4 along c). The plasmon is given for light polarised along c, where the crystal conducts best. That polarisation's ε₁ first rises through zero at 1.93 eV, but with an ε₂ of 12 that is too damped to count as a plasmon. The lowest zero that is sharp, or has little loss, is the plasmon at 18.08 eV.", "Up to 8 eV, the mean ε₂ of the transitions between bands has a local peak of 20 at 4.6 eV. For light polarised along c, the ε₂ of the transitions between bands is already over 1 at 0.3 eV, the lowest energy that is looked at, so no onset is given. A clear window, in which it stays under 1 just above the plasmon, is looked for only where the plasmon lies under 5 eV.", "At 633 nm, by axis, ε is 15 + 18i along a, 9.0 + 31i along b and 0.79 + 12i along c. Depending on the polarisation, it reflects 48% along a, 57% along b and 44% along c, a contrast of 13 points.", "The absorption of a small sphere of it in water has no strong, clear peak between 0.5 and 5 eV, but rises to 30 μm² per μm³ by 5 eV. The sphere's plasmon needs ε₁ near −3.5 and a small ε₂.", "From 3.35 eV to 4.95 eV, ε₁ is negative for one polarisation and positive for another, and that is the widest of several such stretches. But to count as hyperbolic it has to be larger in size than ε₂ in both, and no such range is 0.05 eV wide. Within that stretch it comes nearest at 4.61 eV, where ε is −2.3 + 16i along a, 2.4 + 22i along b and 3.4 + 23i along c."]}, "run_times": {"this_property": ["r²SCAN single point with independent-particle optics (6 atoms, 672 k-points, 336-point k-mesh for the optics, 58 bands, k·p interpolation between the k-points): 42 s on 4 vCPUs (AMD EPYC)."]}}